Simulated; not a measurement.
{"formula": "Ca2InTaO6", "space_group": "P2_1/c", "property": "lattice thermal conductivity", "of": {"temperature_K": 600}, "method": {"name": "the phonons' Boltzmann equation with three-phonon, four-phonon and isotope scattering, and wave-like tunnelling between branches, on forces from r²SCAN", "program": "The DFT code, phono3py 4.13 and FourPhonon 1.3, with our own scripts for the force constants", "known_error": "In our test of r²SCAN near 300 K on 7 crystals with such strongly damped phonons, it was typically a factor of 1.4 from the measured value, and mostly too low."}, "notes": ["The crystal is taken as perfectly ordered, and any mixing of its elements on one kind of site, as in a solid solution, would usually lower the conductivity, and greatly if their masses differ widely.", "The conductivity is a mean over directions, for the perfect lattice as it is at 0 K, whether or not that survives to this temperature.", "The force constants were fitted to the forces in 70 randomly displaced supercells, with Born charges found by perturbation theory with r²SCAN.", "The strongest bonds set the cubic forces' share, which says little of a loosely held atom.", "The carriers' medians are weighted by the heat that each mode carries, and that of the free path needn't be the product of the other two. These medians follow whichever modes still carry the heat, so more scattering can raise them.", "Branches are counted from the lowest at each wavevector.", "The phonons' mesh has 315 wavevectors, and a listed mode's share of the heat is that of all its equivalent wavevectors together. The modes nearest Γ also stand for the longer waves that the mesh misses, so their shares, and those of the lowest frequencies, depend on the mesh. The four-phonon rates are sampled at random, so the lifetime and share of a mode that is scattered mostly that way can be far off.", "Tunnelling between branches is in the conductivity, and is left out of the shares of the heat and of the medians.", "An element's sites are numbered in the order in which the structure lists them.", "Wavevectors q are in the reciprocal axes of the conventional cell.", "The values leave out spin–orbit coupling.", "The remaining notes are on the crystal's structure and ground state.", "In a wide-gap oxide of Ti, V, Nb, Ta, Mo or W, the gap in r²SCAN is typically 0 to 15% below the measured edge of absorption, by our tests."], "caution": "Some of these results are doubtful; see the notes after them.", "values": {"conductivity_W_per_m_K": 2.8, "conductivity_by_axis_W_per_m_K": {"a": 2.8, "b": 2.6, "c": 2.9}, "isotopically_pure_conductivity_W_per_m_K": 2.8, "conductivity_in_100_nm_grains_W_per_m_K": 2.4, "conductivity_by_axis_within_one_100_nm_grain_W_per_m_K": {"a": 2.4, "b": 2.3, "c": 2.5}, "frequency_below_which_heat_is_carried_in_100_nm_grains_cm-1": {"50%": 75, "90%": 298}, "percent_of_heat_by_the_lowest_three_branches_in_100_nm_grains": 66, "lattice_thermal_diffusivity_mm2_per_s": 0.89, "isochoric_heat_capacity_MJ_per_m3_K": 3.11, "heat_carriers": {"median_free_path_nm": 16, "median_speed_km_per_s": 3.2, "median_lifetime_ps": 4.1, "percent_of_heat_capacity_that_carries_half_the_heat": 0.46}, "frequency_below_which_heat_is_carried_cm-1": {"50%": 62, "90%": 255}, "percent_of_heat_by_frequency_cm-1": {"0 to 50": 29, "50 to 100": 46, "100 to 150": 8, "150 to 200": 4, "200 to 250": 2, "250 to 300": 2, "300 to 350": 1, "350 to 400": 2, "400 to 450": 1, "over 450": 4}, "percent_of_heat_by_branch": {"1": 25, "2": 23, "3": 24, "4": 4, "5": 2, "6": 1, "7 to 60": 21}, "modes_that_carry_the_most_heat": [{"branch": 3, "at": "q = (0, 1/7, 0)", "equivalent_wavevectors": 2, "frequency_cm-1": 57, "speed_km_per_s": 6.5, "lifetime_ps": 8.2, "percent_of_heat": 3.8}, {"branch": 3, "at": "q = (1/9, 0, −1/5)", "equivalent_wavevectors": 2, "frequency_cm-1": 49, "speed_km_per_s": 6.1, "lifetime_ps": 11, "percent_of_heat": 3.5}, {"branch": 3, "at": "q = (1/9, 0, 0)", "equivalent_wavevectors": 2, "frequency_cm-1": 52, "speed_km_per_s": 6.2, "lifetime_ps": 9.6, "percent_of_heat": 3.4}, {"branch": 3, "at": "q = (0, 0, 1/5)", "equivalent_wavevectors": 2, "frequency_cm-1": 55, "speed_km_per_s": 6.4, "lifetime_ps": 8.5, "percent_of_heat": 3.3}, {"branch": 1, "at": "q = (0, 0, 1/5)", "equivalent_wavevectors": 2, "frequency_cm-1": 29, "speed_km_per_s": 3.5, "lifetime_ps": 22, "percent_of_heat": 2.5}, {"branch": 3, "at": "q = (0, 1/7, 1/5)", "equivalent_wavevectors": 4, "frequency_cm-1": 78, "speed_km_per_s": 5.8, "lifetime_ps": 4.3, "percent_of_heat": 2.4}, {"branch": 3, "at": "q = (1/9, 1/7, 0)", "equivalent_wavevectors": 4, "frequency_cm-1": 76, "speed_km_per_s": 5.9, "lifetime_ps": 4.1, "percent_of_heat": 2.4}, {"branch": 3, "at": "q = (1/9, 1/7, −1/5)", "equivalent_wavevectors": 4, "frequency_cm-1": 74, "speed_km_per_s": 6.0, "lifetime_ps": 3.8, "percent_of_heat": 2.3}], "heat_capacity_weighted_anharmonic_linewidth_percent_of_frequency": 5.7, "cubic_forces_at_classical_thermal_displacements_percent_of_harmonic": 22, "four_phonon_percent_of_heat_carrying_phonons_scattering": 15, "tunnelling_percent_of_conductivity": 28}, "structure": {"cell": {"a": 5.514, "b": 5.718, "c": 9.634, "beta": 124.73}, "sites": [["Ca", "4e", 0.2329, 0.0544, 0.7472], ["In", "2a", 0, 0, 0], ["Ta", "2d", 0.5, 0, 0.5], ["O", "4e", 0.157, 0.1898, 0.4488], ["O", "4e", 0.2549, 0.7126, 0.4404], ["O", "4e", 0.3667, 0.0405, 0.2611]], "relaxed_in": "r²SCAN", "starting_structure": "a calculated one from the Materials Project"}, "ground_state": {"method": "r²SCAN", "program": "dft", "energy_above_hull_meV_per_atom": 0, "magnetic_order": "none"}, "notes_on_the_results": {"notes": ["The conductivity would be 16% higher without four-phonon scattering, and unchanged in the relaxation-time approximation.", "Our own correction for the longest sound waves, which phono3py's mesh samples poorly, gives 13% of the conductivity.", "The grains' walls are taken to scatter every phonon. The conductivity in grains includes 0.79 W/(m K) of tunnelling, which was calculated again with the walls' scattering added to the modes' widths. The values by axis within one grain include tunnelling.", "Tunnelling isn't calculated again for the mean values without four-phonon scattering and with one isotope of each element, but is held at 0.79 W/(m K).", "By the fitted force constants, the lowest optical mode at Γ is 87 cm⁻¹, moving the atoms mostly along a, with 55% of its kinetic energy on Ta, 21% on O (12% on O1) and 15% on In; and the lowest mode of the waves that double the cell, at q = (0, 0, 1/2), is 66 cm⁻¹, moving the atoms mostly along a, with 43% of its kinetic energy on Ta, 25% on In, 19% on O and 14% on Ca. A mode can be low because its atoms are heavy, so these shares needn't show which atom is held most loosely.", "At 600 K its phonons are strongly damped. Heat then also shifts their frequencies, which is left out, and can change the value by a third or more.", "A separate calculation of its harmonic spectrum, by frozen waves, found no imaginary mode at its own wavevectors."]}, "run_times": {"this_property": ["Drawing of randomly displaced supercells: 2 s on 4 vCPUs (Intel Xeon).", "r²SCAN single point, 74 runs: from 6 s (60 atoms, 6 k-points) to 22 s (100 atoms, 6 k-points) on 16 vCPUs (AMD EPYC), summing to 16 min.", "r²SCAN DFPT permittivity and Born charges with their ground state (20 atoms, 36 k-points, further k-points of its own for the field's response): 21 s on 16 vCPUs (AMD EPYC).", "phono3py and FourPhonon, phonon Boltzmann transport with three-phonon scattering and randomly sampled four-phonon processes, after a fit of force constants to given forces (20 atoms, 315 three-phonon q-points): 12 min on 16 vCPUs (Intel Xeon).", "Together these used 7.4 vCPU-hours."]}}